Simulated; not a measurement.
{"title": "Selective deposition: binding and first reactions of Ru(EtCp)(dmpd) [(2,4-dimethylpentadienyl)(ethylcyclopentadienyl)ruthenium] on AlN(0001), with NH₂ on three in four of the top Al atoms and NH₃ on the rest", "notation": "A star marks what is bound to the surface. EtCp is ethylcyclopentadienyl and dmpd is 2,4-dimethylpentadienyl.", "series": [{"series": "Selective deposition: Ru(EtCp)(dmpd) [(2,4-dimethylpentadienyl)(ethylcyclopentadienyl)ruthenium] on each surface", "what_changes": "the surface"}, {"series": "Selective deposition: each precursor on AlN(0001), with NH₂ on three in four of the top Al atoms and NH₃ on the rest", "what_changes": "the precursor"}], "method": {"slab": "The slab was cut from the bulk crystal, with 4 bilayers, and H on three in four of the back's N atoms, which fills its bands. The lowest 2 bilayers and those H are held. The best arrangements from annealing with the learned potential PET-MAD-S were at most 0.01 eV lower in DFT. For this record DFT relaxed all but the 57 held atoms of the slab's 144 (Al₄₈N₆₀H₃₆), in a periodic cell of 10.75 by 10.75 Å at 120° (1.00 nm²) that is 32.5 Å high.", "dft": "Plane-wave PAW DFT, with a cutoff of 510 eV (around which the plane waves fade out), the Γ point alone, Gaussian smearing of 0.01 eV and a dipole correction. Each gas is one molecule in a box, at the same cutoff. Structures were converged on r²SCAN+rVV10's own forces, to 0.03 eV/Å unless a doubt says otherwise, by our optimiser, in which a learned potential only chooses the next point. Each energy is then a single point with a search for lower electronic states, magnetic ones included. The values in HSE06-D3(BJ), optB88-vdW, rev-vdW-DF2 and ωB97M-V are such single points on r²SCAN+rVV10's structures, and not those methods' own minima or saddles. ωB97M-V was run only where r²SCAN+rVV10 gives the slab a gap of over 1.2 eV in all the states concerned.", "search_for_poses": "Poses of the whole molecule were proposed by the learned potential PET-MAD-S 1.6.0 and another learned potential, from 240 starts and by brief heating. DFT relaxed 7 of the lowest. The bound state is the lowest that stayed whole, of those and of the reactions' own starts, and a lower one may exist.", "search_for_reactions": "The sorts of reaction were chosen by rule, from the molecule's groups and the face's sites. Each was searched with the potential PET-MAD (PET-MAD-S 1.6, learned from r²SCAN without spin), with D3(BJ) added, from many docked starts at a few sites of each kind and from the lowest poses, by climbing from half-made bonds and by driving them. A second search with a learned potential proposed further paths. DFT followed the likeliest paths of the likeliest sorts, going by their tops and by how firmly their products are held. A product is its own path's, and a lower one may lie at another site. A saddle has a negative curvature in DFT, and was followed down on both sides. No barrier was searched for between the gas, the bound state and a path's own start. A lower path, or another reaction altogether, may exist.", "warnings": "The optimiser's points go through the program's interface for dynamics, which can warn of a trajectory's energy whenever the search jumps to an unrelated structure. A real change of electronic state at a given structure shows against its single point, and is then listed as a doubt.", "states": "All of these are r²SCAN+rVV10's, unless a key names another method. An atom's number is its place in the cell, and a bonded neighbour is any atom within about 1.3 times the sum of the covalent radii, which at a saddle can be a mere contact. Energies count from the surface before the step, with any arriving gas far away. An imaginary wavenumber is from DFT's curvature along a direction that the optimiser's model gave, so its size is a lower limit. A slab's gap and edges are those of the whole thin slab at its k-points, surface states and underside included, so they aren't the material's own. Where a molecule has no bound empty level, its LUMO is a state of its box. The dipole is the whole cell's, and is positive where its positive end is on top. Lists of vibrations hold the other atoms still, and so can give a smaller imaginary one. Positions are those of the molecule and the atoms that hold it, with the vacuum along +z."}, "known_errors": ["This method's transition states missed our check against measurements: r²SCAN+rVV10 put 18 of 19, mostly of small molecules on silicon and metals, lower against the gas than experiments do, and was off by 0.38 eV on average (76% of their mean size, or 3.7 decades in a rate at 250 °C), and rev-vdW-DF2 by 0.30 eV (59%). A second check judged r²SCAN+rVV10's mean errors by pass marks that we fixed beforehand. Its measurements are mostly of small molecules, and its desorptions mostly of weakly bound ones, near 200 K. The 55 free-energy barriers to desorption from metals were 22% off, mostly too high, which passes, but is no better than guessing one value for all (rev-vdW-DF2 was 30% off, mostly too low, and misses). Without Au and Ag r²SCAN+rVV10's error is 32%, which would miss. The 31 on bare oxides and graphite were 18% off, which passes (rev-vdW-DF2 was 29% off, and misses). The 20 prefactors of desorption were 1.5 decades off, mostly too high, which only just passes, but is no better than guessing one value for all. The 16 free-energy barriers to a first reaction on metals were 26% off, mostly too low, which misses (rev-vdW-DF2 was 26% off, mostly too low, and misses). The 14 free-energy barriers to a layer's decomposition on metals were 51% off, mostly too high, which misses, and is no better than guessing one value for all (rev-vdW-DF2 was 50% off, and misses). The worst was four times too high, in a perfect layer that left its fragments no free site, and 3 more layers gave no value. The 10 chances that a precursor reacts at a collision were 4.2 decades off, too high in 8, which misses, and is no better than guessing one value for all (rev-vdW-DF2 was 4.0 decades off, too high in 8, and misses). About half of those references are our estimates from the dose that saturates a face, whereas the calculation is for its best site. The 12 chances that H₂ or CH₄ reacts at a collision with a metal were 1.6 decades off, too high in 12, which passes (rev-vdW-DF2 was 1.0 decades off, too high in 10, and passes). The 43 full layers' densities were 27% off, which misses. On metals the outcome was right for 42 of 43 molecules that react on heating, and 18 of 27 that leave whole, which misses. Another 5 of its slowest cases hadn't ended. No rate was checked for a precursor of Mo, Ru or Hf, on a native oxide, or for any precursor on a layer.", "In r²SCAN+rVV10, 39 bound states moved by 0.02 eV on average (1% of the binding), and by 0.2 eV at most. The tops of 34 fastest reactions moved by 0.11 eV (11% of the barrier): four were lower by 0.1 to 0.5 eV, and three were higher, the worst by 0.8 and 1.2 eV. Once a slower reaction's top fell by 0.5 eV, which made it the fastest. Both searches share their potentials and their rules for sites, so they can miss the same path.", "Outside the rates, energies are electronic ones, extrapolated to no smearing, with no zero-point, thermal or entropy terms and no spin–orbit coupling. They hold for this slab and coverage, and the slab's size wasn't varied for this case.", "The face is one ideal slab, without steps, defects or impurities other than any that its description names, and it carries one such molecule in each cell.", "These are calculated steps on ideal slabs, and no forecast of whether or where a film grows, even where the methods agree. A rule that we built on such steps called 22 of 50 published cases of selective deposition rightly (44%), where always saying “no selectivity” gets 25."], "doubts": ["Some of these results are doubtful; see the notes after them."], "binding": {"value": {"quantity": "adsorption energy, which is negative where it binds. With its sign turned it's the barrier to desorption, if none lies in the way of adsorption", "eV": {"r²SCAN+rVV10": -0.8, "HSE06-D3(BJ)": -0.83, "optB88-vdW": -0.98, "rev-vdW-DF2": -0.69, "ωB97M-V": -0.92}, "agreement": "The slab's 5 methods with dispersion agree on the sign, and span 0.29 eV, or 36% of r²SCAN+rVV10's value."}, "relaxed_poses_above_the_lowest_in_r²SCAN+rVV10_eV": "0.00, 0.02, 0.04, 0.04, 0.04, 0.15, 0.19. These are the relaxations' own energies, before any search for a lower magnetic state.", "held_by": "no bond or hydrogen bond, going by distances", "shortest_distances_Å": {"its H to the face's N": 2.44}, "states": {"the surface alone": {"bonded_neighbours_Å": {"H109": "N106 1.02", "N116": "H118 1.01, H117 1.01, Al88 1.85"}, "bader_charges_e": {"H109": 0.43, "N116": -1.51}, "gap_eV": {"r²SCAN+rVV10": 2.88, "HSE06-D3(BJ)": 3.47}, "band_edges_from_the_vacuum_eV": {"r²SCAN+rVV10": {"highest_filled": -5.23, "lowest_empty": -2.35}, "HSE06-D3(BJ)": {"highest_filled": -5.87, "lowest_empty": -2.41}}, "dipole_e_Å": -0.86}, "the free molecule": {"bonded_neighbours_Å": {"Ru145": "10 C at 2.15 to 2.25", "H153": "C146 1.08"}, "bader_charges_e": {"Ru145": 0.73, "H153": 0.04}, "homo_lumo_gap_eV": {"r²SCAN+rVV10": 3.93, "HSE06-D3(BJ)": 4.75}}, "the bound molecule": {"bonded_neighbours_Å": {"H109": "N106 1.03", "N116": "H117 1.01, H118 1.02, Al88 1.86", "Ru145": "10 C at 2.15 to 2.25", "H153": "C146 1.08"}, "bader_charges_e": {"H109": 0.45, "N116": -1.51, "Ru145": 0.73, "H153": 0.07, "sum over the atoms from the gas": -0.01}, "gap_eV": {"r²SCAN+rVV10": 2.33, "HSE06-D3(BJ)": 2.88}, "dipole_e_Å": -0.74}}, "vibrations": {"method": "r²SCAN+rVV10, harmonic, with imaginary wavenumbers written as negative", "moving_atoms": "C14H20Ru", "zero_point_energy_less_the_reactants_eV": 0.01, "wavenumbers_per_cm": [3222, 3212, 3202, 3197, 3182, 3161, 3119, 3102, 3101, 3091, 3087, 3081, 3077, 3072, 3071, 3046, 3013, 3007, 3006, 3005, 1518, 1508, 1503, 1490, 1489, 1486, 1482, 1477, 1475, 1474, 1458, 1424, 1404, 1401, 1392, 1390, 1389, 1380, 1374, 1335, 1300, 1286, 1244, 1234, 1205, 1077, 1075, 1066, 1056, 1054, 1047, 1043, 1028, 1026, 1006, 993, 981, 960, 931, 915, 910, 899, 881, 874, 864, 843, 831, 828, 807, 789, 781, 686, 619, 613, 599, 560, 537, 470, 451, 444, 438, 418, 404, 377, 335, 334, 307, 255, 238, 233, 215, 212, 190, 185, 142, 123, 105, 85, 67, 48, 43, 37, 23, 13, 12]}, "positions_Å": "Al88 1.78 3.11 15.06; N106 -0.83 4.73 16.91; H109 0.02 4.22 17.20; N116 1.69 3.15 16.92; H117 1.61 2.22 17.32; H118 2.53 3.52 17.35; Ru145 -0.58 2.03 21.13; C146 0.70 3.52 20.18; C147 1.54 2.64 20.94; C148 2.67 1.82 20.39; C149 3.95 2.64 20.26; C150 1.18 2.77 22.31; C151 0.13 3.72 22.41; C152 -0.17 4.18 21.10; H153 0.78 3.69 19.12; H154 2.85 0.96 21.06; H155 2.39 1.40 19.42; H156 4.24 3.08 21.22; H157 3.82 3.46 19.54; H158 4.79 2.02 19.91; H159 1.63 2.22 23.13; H160 -0.36 4.03 23.32; H161 -0.92 4.91 20.84; C162 -0.49 0.12 20.12; C163 -0.78 -0.08 21.50; C164 0.15 -0.89 22.37; C165 -1.87 0.59 22.13; C166 -2.65 1.64 21.56; C167 -3.50 2.46 22.49; C168 -2.52 1.99 20.18; H169 0.48 -0.25 19.78; H170 -1.26 0.02 19.37; H171 1.17 -0.84 21.98; H172 -0.15 -1.95 22.35; H173 0.15 -0.55 23.40; H174 -1.95 0.46 23.21; H175 -3.12 2.46 23.51; H176 -4.52 2.08 22.51; H177 -3.55 3.50 22.14; H178 -2.60 1.24 19.41; H179 -2.98 2.94 19.91"}, "reactions": [{"sort": "exchange of its dmpd with the face's N–H", "equation": "N–H* + Ru(EtCp)(dmpd) → N–Ru(EtCp)* + Hdmpd", "reacting_bonds": {"where_the_path's_search_began": "at an NH₃ bonded to one Al, with the proton of a neighbour, an NH₂ bonded to one Al", "bonds_to_form": ["H141–C162", "Ru145–N129"], "bonds_to_break": ["N139–H141"], "pairs_that_the_search_drew_together": ["H131–N139"], "bonds_free_to_break_or_stay": ["Ru145–C162", "Ru145–C163", "Ru145–C165", "Ru145–C166", "Ru145–C168", "N129–H131"]}, "outcome": "Two saddles were found on the path.", "doubts": ["Some of these results are doubtful; see the notes after them."], "values": [{"quantity": "barrier, from the bound molecule to the highest saddle", "eV": {"r²SCAN+rVV10": 2.74, "HSE06-D3(BJ)": 2.97, "optB88-vdW": 2.55, "rev-vdW-DF2": 2.64}, "agreement": "The slab's 4 methods with dispersion span 0.42 eV, or 15% of r²SCAN+rVV10's value."}, {"quantity": "energy of the highest saddle, from the reactants apart", "eV": {"r²SCAN+rVV10": 1.94, "HSE06-D3(BJ)": 2.14, "optB88-vdW": 1.57, "rev-vdW-DF2": 1.95}, "agreement": "The slab's 4 methods with dispersion agree on the sign, and span 0.57 eV, or 29% of r²SCAN+rVV10's value."}, {"quantity": "energy of the path's last minimum, from the reactants apart. It lies near or above the products apart, and no barrier between the two is known", "eV": {"r²SCAN+rVV10": 1.56, "HSE06-D3(BJ)": 1.75, "optB88-vdW": 1.17, "rev-vdW-DF2": 1.52}, "agreement": "The slab's 4 methods with dispersion agree on the sign, and span 0.58 eV, or 37% of r²SCAN+rVV10's value."}, {"quantity": "reaction energy with the by-product in the gas, from the reactants apart", "eV": {"r²SCAN+rVV10": 0.39, "HSE06-D3(BJ)": 0.22, "optB88-vdW": 0.27, "rev-vdW-DF2": 0.49}, "agreement": "The slab's 4 methods with dispersion agree on the sign, and span 0.27 eV, or 69% of r²SCAN+rVV10's value."}], "notes": ["Where two minima follow each other on the path, the saddle between them wasn't located. They can differ in conformation or in bonding."], "states": [{"state": "the path's start", "is": "a minimum", "energy_eV": -0.63, "lengths_Å": {"H141–C162": 2.93, "Ru145–N129": 4.89, "N139–H141": 1.02, "H131–N139": 1.06, "Ru145–C162": 2.16, "Ru145–C163": 2.16, "Ru145–C165": 2.18, "Ru145–C166": 2.16, "Ru145–C168": 2.16, "N129–H131": 1.81}, "bonded_neighbours_Å": {"N129": "H132 1.01, H130 1.02, Al92 1.86", "H131": "N139 1.06", "N139": "H141 1.02, H140 1.03, H131 1.06, Al95 1.94", "H141": "N139 1.02", "Ru145": "10 C at 2.16 to 2.25", "C162": "H170 1.08, H169 1.09, C163 1.43, Ru145 2.16", "C163": "C162 1.43, C165 1.43, C164 1.50, Ru145 2.16", "C165": "H174 1.09, C166 1.43, C163 1.43, Ru145 2.18", "C166": "C165 1.43, C168 1.43, C167 1.50, Ru145 2.16", "C168": "H178 1.08, H179 1.09, C166 1.43, Ru145 2.16"}, "bader_charges_e": {"N129": -1.52, "H131": 0.48, "N139": -1.43, "H141": 0.41, "Ru145": 0.73, "C162": -0.13, "C163": -0.08, "C165": -0.11, "C166": -0.08, "C168": -0.12, "sum over the atoms from the gas": -0.02}, "gap_eV": {"r²SCAN+rVV10": 2.4, "HSE06-D3(BJ)": 2.95}, "dipole_e_Å": -0.69}, {"state": "saddle 1", "is": "a saddle", "energy_eV": 1.43, "lengths_Å": {"H141–C162": 1.33, "Ru145–N129": 4.4, "N139–H141": 1.75, "H131–N139": 1.04, "Ru145–C162": 2.27, "Ru145–C163": 2.12, "Ru145–C165": 2.18, "Ru145–C166": 2.18, "Ru145–C168": 2.19, "N129–H131": 1.91}, "angles_deg": {"N139–H141–C162": 134, "Ru145–C162–H141": 64, "C162–Ru145–N129": 93, "C163–Ru145–N129": 131, "C165–Ru145–N129": 147, "C166–Ru145–N129": 117, "C168–Ru145–N129": 81, "H131–N129–Ru145": 49}, "imaginary_wavenumber_per_cm": 740, "bonded_neighbours_Å": {"N129": "H132 1.02, H130 1.02, Al92 1.86", "H131": "N139 1.04", "N139": "H140 1.02, H131 1.04, Al95 1.93", "H141": "C162 1.33", "Ru145": "10 C at 2.12 to 2.27", "C162": "H170 1.09, H169 1.09, H141 1.33, C163 1.46, Ru145 2.27", "C163": "C165 1.42, C162 1.46, C164 1.50, Ru145 2.12", "C165": "H174 1.09, C163 1.42, C166 1.43, Ru145 2.18", "C166": "C168 1.42, C165 1.43, C167 1.51, Ru145 2.18", "C168": "H178 1.08, H179 1.09, C166 1.42, Ru145 2.19"}, "bader_charges_e": {"N129": -1.54, "H131": 0.42, "N139": -1.52, "H141": 0.23, "Ru145": 0.79, "C162": -0.18, "C163": -0.08, "C165": -0.11, "C166": -0.07, "C168": -0.12}, "gap_eV": {"r²SCAN+rVV10": 1.87, "HSE06-D3(BJ)": 2.87}, "dipole_e_Å": 0.24}, {"state": "intermediate 1", "is": "a minimum", "energy_eV": 1.25, "lengths_Å": {"H141–C162": 1.22, "Ru145–N129": 4.58, "N139–H141": 2.25, "H131–N139": 1.03, "Ru145–C162": 2.3, "Ru145–C163": 2.14, "Ru145–C165": 2.19, "Ru145–C166": 2.19, "Ru145–C168": 2.2, "N129–H131": 2.02}, "other_bonds_since_the_reactants": "H141–Ru145 formed"}, {"state": "intermediate 2", "is": "a minimum", "energy_eV": 1.67, "lengths_Å": {"H141–C162": 1.09, "Ru145–N129": 3.38, "N139–H141": 3.28, "H131–N139": 1.02, "Ru145–C162": 3.08, "Ru145–C163": 2.24, "Ru145–C165": 2.16, "Ru145–C166": 2.21, "Ru145–C168": 2.18, "N129–H131": 2.08}}, {"state": "saddle 2", "is": "a saddle", "energy_eV": 1.94, "lengths_Å": {"H141–C162": 1.09, "Ru145–N129": 2.37, "N139–H141": 3.13, "H131–N139": 1.01, "Ru145–C162": 3.37, "Ru145–C163": 2.27, "Ru145–C165": 2.14, "Ru145–C166": 2.19, "Ru145–C168": 2.19, "N129–H131": 2.11}, "angles_deg": {"N139–H141–C162": 85, "Ru145–C162–H141": 84, "C162–Ru145–N129": 80, "C163–Ru145–N129": 96, "C165–Ru145–N129": 128, "C166–Ru145–N129": 123, "C168–Ru145–N129": 87, "H131–N129–Ru145": 109}, "imaginary_wavenumber_per_cm": 110, "bonded_neighbours_Å": {"N129": "H130 1.02, H132 1.02, Ru145 2.37", "H131": "N139 1.01", "N139": "H140 1.01, H131 1.01, Al95 1.83", "H141": "C162 1.09", "Ru145": "9 C at 2.14 to 2.27, N129 2.37", "C162": "H141 1.09, H169 1.09, H170 1.10, C163 1.51", "C163": "C165 1.42, C162 1.51, C164 1.51, Ru145 2.27", "C165": "H174 1.09, C163 1.42, C166 1.43, Ru145 2.14", "C166": "C168 1.41, C165 1.43, C167 1.50, Ru145 2.19", "C168": "H178 1.08, H179 1.09, C166 1.41, Ru145 2.19"}, "bader_charges_e": {"N129": -1.23, "H131": 0.38, "N139": -1.54, "H141": 0.03, "Ru145": 0.86, "C162": 0.04, "C163": -0.06, "C165": -0.12, "C166": -0.08, "C168": -0.14}, "gap_eV": {"r²SCAN+rVV10": 2.42, "HSE06-D3(BJ)": 3.08}, "dipole_e_Å": -0.42, "other_bonds_since_the_reactants": "Al92–N129 parted"}, {"state": "the path's end", "is": "a minimum", "energy_eV": 1.56, "lengths_Å": {"H141–C162": 1.09, "Ru145–N129": 2.14, "N139–H141": 3.75, "H131–N139": 1.02, "Ru145–C162": 3.24, "Ru145–C163": 2.22, "Ru145–C165": 2.13, "Ru145–C166": 2.17, "Ru145–C168": 2.18, "N129–H131": 2.22}, "bonded_neighbours_Å": {"N129": "H130 1.02, H132 1.02, Ru145 2.14", "H131": "N139 1.02", "N139": "H140 1.01, H131 1.02, Al95 1.83", "H141": "C162 1.09", "Ru145": "9 C at 2.13 to 2.26, N129 2.14", "C162": "H141 1.09, H169 1.09, H170 1.10, C163 1.51", "C163": "C165 1.43, C162 1.51, C164 1.51, Ru145 2.22", "C165": "H174 1.09, C163 1.43, C166 1.43, Ru145 2.13", "C166": "C168 1.42, C165 1.43, C167 1.50, Ru145 2.17", "C168": "H178 1.08, H179 1.09, C166 1.42, Ru145 2.18"}, "bader_charges_e": {"N129": -1.06, "H131": 0.37, "N139": -1.54, "H141": 0.0, "Ru145": 0.9, "C162": 0.06, "C163": -0.05, "C165": -0.12, "C166": -0.08, "C168": -0.12}, "gap_eV": {"r²SCAN+rVV10": 1.82, "HSE06-D3(BJ)": 2.41}, "dipole_e_Å": -0.83, "other_bonds_since_the_reactants": "Al92–N129 parted"}, {"state": "the surface after the step", "is": "a minimum", "lengths_Å": {"Ru145–N129": 2.2, "H131–N139": 1.01, "N129–H131": 2.82}, "bonded_neighbours_Å": {"N129": "H132 1.01, H130 1.02, Al92 1.88, Ru145 2.20", "H131": "N139 1.01", "N139": "H140 1.01, H131 1.01, Al95 1.85", "Ru145": "C152 2.12, C147 2.12, C151 2.13, C146 2.14, C150 2.14, N119 2.17, N129 2.20, N126 2.24"}, "bader_charges_e": {"N129": -1.46, "H131": 0.34, "N139": -1.5, "Ru145": 0.85}, "gap_eV": {"r²SCAN+rVV10": 0.99, "HSE06-D3(BJ)": 1.66}, "band_edges_from_the_vacuum_eV": {"r²SCAN+rVV10": {"highest_filled": -3.92, "lowest_empty": -2.92}, "HSE06-D3(BJ)": {"highest_filled": -4.62, "lowest_empty": -2.96}}, "dipole_e_Å": -1.18, "other_bonds_since_the_reactants": "N119–Ru145 and N126–Ru145 formed"}, {"state": "the leaving gas", "is": "a molecule of C₇H₁₂", "lengths_Å": {"H141–C162": 1.09}, "bonded_neighbours_Å": {"H141": "C162 1.09", "C162": "H141 1.09, H170 1.09, H169 1.10, C163 1.50", "C163": "C165 1.34, C162 1.50, C164 1.50", "C165": "H174 1.09, C163 1.34, C166 1.46", "C166": "C168 1.34, C165 1.46, C167 1.50", "C168": "H178 1.08, H179 1.08, C166 1.34"}, "bader_charges_e": {"H141": 0.02, "C162": 0.03, "C163": -0.01, "C165": -0.04, "C166": -0.01, "C168": -0.05}, "homo_lumo_gap_eV": {"r²SCAN+rVV10": 4.32, "HSE06-D3(BJ)": 5.12}}], "vibrations_at_its_top": {"method": "r²SCAN+rVV10, harmonic, with imaginary wavenumbers written as negative", "moving_atoms": "C14H27AlN3Ru", "zero_point_energy_less_the_reactants_eV": -0.01, "wavenumbers_per_cm": [3575, 3491, 3481, 3477, 3420, 3316, 3256, 3232, 3218, 3196, 3154, 3124, 3106, 3104, 3103, 3100, 3090, 3087, 3074, 3059, 3050, 3027, 3021, 3013, 3012, 2974, 2971, 1625, 1602, 1544, 1527, 1525, 1510, 1498, 1491, 1488, 1483, 1480, 1477, 1469, 1465, 1462, 1417, 1412, 1402, 1396, 1390, 1389, 1386, 1381, 1338, 1335, 1313, 1274, 1271, 1235, 1163, 1112, 1090, 1087, 1071, 1068, 1057, 1055, 1043, 1027, 1022, 1003, 995, 988, 976, 950, 936, 930, 923, 918, 903, 889, 883, 848, 838, 833, 823, 805, 787, 784, 760, 711, 663, 624, 608, 607, 589, 581, 574, 573, 511, 504, 494, 485, 456, 443, 419, 398, 384, 364, 345, 337, 335, 331, 314, 306, 291, 279, 275, 271, 266, 264, 260, 249, 225, 224, 217, 201, 194, 185, 163, 156, 115, 107, 104, 78, 65, 60, 37, 30, 20, -116]}, "positions_Å": {"saddle 2": "Al95 7.16 6.22 15.06; N129 4.50 7.67 17.74; H130 3.63 8.19 17.58; H131 6.32 6.71 17.30; H132 5.19 8.43 17.73; N139 7.17 6.35 16.89; H140 7.33 5.45 17.34; H141 5.64 4.70 19.07; Ru145 4.15 7.61 20.09; C146 3.78 9.78 19.61; C147 4.81 9.72 20.59; C148 6.15 10.37 20.49; C149 6.04 11.90 20.52; C150 4.22 9.06 21.71; C151 2.85 8.75 21.41; C152 2.57 9.22 20.10; H153 3.97 10.17 18.61; H154 6.79 10.03 21.30; H155 6.63 10.07 19.55; H156 5.58 12.24 21.45; H157 5.43 12.26 19.69; H158 7.02 12.36 20.43; H159 4.72 8.86 22.65; H160 2.15 8.28 22.08; H161 1.63 9.18 19.58; C162 6.38 5.11 19.75; C163 5.94 6.30 20.57; C164 7.14 7.08 21.06; C165 4.87 6.18 21.50; C166 3.55 5.78 21.14; C167 2.50 5.67 22.20; C168 3.21 5.66 19.77; H169 7.26 5.37 19.17; H170 6.67 4.31 20.44; H171 7.63 7.59 20.22; H172 7.89 6.40 21.48; H173 6.88 7.82 21.81; H174 5.00 6.52 22.52; H175 2.73 6.25 23.09; H176 2.42 4.62 22.50; H177 1.51 5.96 21.82; H178 3.87 5.17 19.07; H179 2.15 5.58 19.53", "the surface after the step": "Al92 4.45 7.76 15.05; Al95 7.17 6.21 15.08; N129 4.38 7.74 16.92; H130 4.22 8.71 17.23; H131 7.07 7.07 17.45; H132 5.32 7.54 17.25; N139 7.10 6.20 16.93; H140 7.52 5.50 17.52; Ru145 3.39 6.34 18.30; C146 2.66 7.44 19.98; C147 4.10 7.34 20.03; C148 5.05 8.50 20.06; C149 5.26 9.02 21.48; C150 4.46 5.96 20.10; C151 3.24 5.18 20.08; C152 2.15 6.09 20.00; H153 2.08 8.35 19.99; H154 6.01 8.19 19.64; H155 4.67 9.30 19.42; H156 5.68 8.24 22.13; H157 4.32 9.35 21.92; H158 5.95 9.87 21.49; H159 5.47 5.58 20.20; H160 3.16 4.10 20.17; H161 1.10 5.81 19.96"}, "notes_on_the_results": {"doubts": ["Intermediate 2 lies 0.42 eV above intermediate 1. No path up to it was converged, so a higher saddle may lie there.", "In saddle 2 the molecule comes within 2.7 Å of its periodic image, so the values are those of a crowded layer."]}}, {"sort": "exchange of its EtCp with the face's N–H", "equation": "N–H* + Ru(EtCp)(dmpd) → N–Ru(dmpd)* + EtCpH", "reacting_bonds": {"where_the_path's_search_began": "at an NH₃ bonded to one Al, with that group's own hydrogen", "bonds_to_form": ["H130–C146", "Ru145–N129"], "bonds_to_break": ["N129–H130"], "bonds_free_to_break_or_stay": ["Ru145–C146", "Ru145–C147", "Ru145–C150", "Ru145–C151", "Ru145–C152"]}, "outcome": "One saddle was found on the path. The product has a lower form, which a learned potential found and DFT relaxed, and the way to it wasn't calculated.", "doubts": ["Its rate, and any one energy for its whole equation, let the by-product leave as the product takes its settled form, which has more bonds to the face. No barrier to that was searched for, so the rate is an upper limit.", "Some of these results are doubtful; see the notes after them."], "values": [{"quantity": "barrier, from the bound molecule to the highest saddle", "eV": {"r²SCAN+rVV10": 3.36, "HSE06-D3(BJ)": 3.7, "optB88-vdW": 3.13, "rev-vdW-DF2": 3.21, "ωB97M-V": 3.64}, "agreement": "The slab's 5 methods with dispersion span 0.57 eV, or 17% of r²SCAN+rVV10's value."}, {"quantity": "energy of the highest saddle, from the reactants apart", "eV": {"r²SCAN+rVV10": 2.57, "HSE06-D3(BJ)": 2.87, "optB88-vdW": 2.15, "rev-vdW-DF2": 2.51, "ωB97M-V": 2.71}, "agreement": "The slab's 5 methods with dispersion agree on the sign, and span 0.72 eV, or 28% of r²SCAN+rVV10's value."}, {"quantity": "reaction energy with all the products on the surface, from the reactants apart", "eV": {"r²SCAN+rVV10": 2.3, "HSE06-D3(BJ)": 2.57, "optB88-vdW": 1.84, "rev-vdW-DF2": 2.17, "ωB97M-V": 2.5}, "agreement": "The slab's 5 methods with dispersion agree on the sign, and span 0.73 eV, or 32% of r²SCAN+rVV10's value."}, {"quantity": "reaction energy with the by-product in the gas, from the reactants apart", "eV": {"r²SCAN+rVV10": 3.75, "HSE06-D3(BJ)": 3.79, "optB88-vdW": 3.29, "rev-vdW-DF2": 3.51, "ωB97M-V": 3.85}, "agreement": "The slab's 5 methods with dispersion agree on the sign, and span 0.56 eV, or 15% of r²SCAN+rVV10's value."}, {"quantity": "the same, with the product in its settled form", "eV": {"r²SCAN+rVV10": 0.57, "HSE06-D3(BJ)": 0.51, "optB88-vdW": 0.44, "rev-vdW-DF2": 0.7, "ωB97M-V": 0.46}, "agreement": "The slab's 5 methods with dispersion agree on the sign, and span 0.26 eV, or 46% of r²SCAN+rVV10's value."}, {"quantity": "desorption energy of the by-product, which includes the surface's relaxation afterwards, with no barrier searched for", "eV": {"r²SCAN+rVV10": 1.45, "HSE06-D3(BJ)": 1.21, "optB88-vdW": 1.45, "rev-vdW-DF2": 1.33, "ωB97M-V": 1.34}, "agreement": "The slab's 5 methods with dispersion agree on the sign, and span 0.24 eV, or 17% of r²SCAN+rVV10's value."}], "states": [{"state": "the saddle", "is": "a saddle", "energy_eV": 2.57, "lengths_Å": {"H130–C146": 1.08, "Ru145–N129": 2.39, "N129–H130": 2.74, "Ru145–C146": 2.78, "Ru145–C147": 2.3, "Ru145–C150": 2.18, "Ru145–C151": 2.17, "Ru145–C152": 2.24}, "angles_deg": {"N129–H130–C146": 108, "Ru145–C146–H130": 100, "H130–N129–Ru145": 75, "C146–Ru145–N129": 77, "C147–Ru145–N129": 90, "C150–Ru145–N129": 127, "C151–Ru145–N129": 127, "C152–Ru145–N129": 91}, "imaginary_wavenumber_per_cm": 107, "bonded_neighbours_Å": {"N129": "H132 1.02, H131 1.03, Ru145 2.39", "H130": "C146 1.08", "Ru145": "9 C at 2.17 to 2.30, N129 2.39", "C146": "H130 1.08, H153 1.11, C152 1.51, C147 1.52", "C147": "C150 1.41, C148 1.50, C146 1.52, Ru145 2.30", "C150": "H159 1.08, C147 1.41, C151 1.43, Ru145 2.18", "C151": "H160 1.08, C152 1.41, C150 1.43, Ru145 2.17", "C152": "H161 1.08, C151 1.41, C146 1.51, Ru145 2.24"}, "bader_charges_e": {"N129": -1.26, "H130": 0.05, "Ru145": 0.86, "C146": 0.07, "C147": -0.1, "C150": -0.11, "C151": -0.11, "C152": -0.11}, "gap_eV": {"r²SCAN+rVV10": 2.5, "HSE06-D3(BJ)": 3.05}, "dipole_e_Å": -0.25, "other_bonds_since_the_reactants": "Al92–N129 parted"}, {"state": "the path's end", "is": "a minimum", "energy_eV": 2.3, "lengths_Å": {"H130–C146": 1.08, "Ru145–N129": 2.15, "N129–H130": 2.27, "Ru145–C146": 2.78, "Ru145–C147": 2.32, "Ru145–C150": 2.21, "Ru145–C151": 2.16, "Ru145–C152": 2.24}, "bonded_neighbours_Å": {"N129": "H132 1.02, H131 1.02, Ru145 2.15", "H130": "C146 1.08", "Ru145": "N129 2.15, 9 C at 2.16 to 2.32", "C146": "H130 1.08, H153 1.10, C152 1.51, C147 1.52", "C147": "C150 1.41, C148 1.49, C146 1.52, Ru145 2.32", "C150": "H159 1.08, C147 1.41, C151 1.43, Ru145 2.21", "C151": "H160 1.08, C152 1.42, C150 1.43, Ru145 2.16", "C152": "H161 1.08, C151 1.42, C146 1.51, Ru145 2.24"}, "bader_charges_e": {"N129": -1.08, "H130": 0.04, "Ru145": 0.91, "C146": 0.07, "C147": -0.09, "C150": -0.12, "C151": -0.12, "C152": -0.11}, "gap_eV": {"r²SCAN+rVV10": 1.91, "HSE06-D3(BJ)": 2.36}, "dipole_e_Å": -0.67, "other_bonds_since_the_reactants": "Al92–N129 parted"}, {"state": "the surface after the step", "is": "a minimum", "lengths_Å": {"Ru145–N129": 1.9}, "bonded_neighbours_Å": {"N129": "H131 1.02, H132 1.02, Ru145 1.90", "Ru145": "N129 1.90, C168 2.06, C162 2.07, C166 2.12, C163 2.16, C165 2.22"}, "bader_charges_e": {"N129": -1.16, "Ru145": 0.8}, "gap_eV": {"r²SCAN+rVV10": 1.93, "HSE06-D3(BJ)": 2.66}, "band_edges_from_the_vacuum_eV": {"r²SCAN+rVV10": {"highest_filled": -4.23, "lowest_empty": -2.3}, "HSE06-D3(BJ)": {"highest_filled": -5.0, "lowest_empty": -2.33}}, "dipole_e_Å": -0.83, "other_bonds_since_the_reactants": "Al92–N129 parted"}, {"state": "the settled product", "bonded_neighbours_Å": {"N129": "H131 1.02, H132 1.02, Al92 1.90, Ru145 2.20", "Ru145": "C166 2.13, C163 2.14, C162 2.16, C168 2.17, C165 2.17, N129 2.20, N113 2.21, N139 2.21"}, "bader_charges_e": {"N129": -1.42, "Ru145": 0.94}, "gap_eV": {"r²SCAN+rVV10": 1.27, "HSE06-D3(BJ)": 2.02}, "dipole_e_Å": -1.12}], "notes_on_the_results": {"doubts": ["In the saddle the molecule comes within 2.6 Å of its periodic image, so the values are those of a crowded layer."]}}], "rates": {"about": "Rates are by transition-state theory, from each named method's energies on r²SCAN+rVV10's structures, with a value for each temperature. The spread is the range of the methods' logarithms. rev-vdW-DF2 and optB88-vdW are close kin, so their agreement shows little. Gases are ideal, with their translation, rigid rotation, symmetry number and spin. Calculated vibrations are r²SCAN+rVV10's harmonic ones, of the whole molecule and of the surface's light atoms that it engages. A small imaginary one counts as real, and any under 50 cm⁻¹ is raised to that. Estimated vibrations come from a rule of ours, which turns a gas's rigid motions into soft vibrations and is fitted to calculated ones, so their prefactors are only typical ones. On 919 calculated states, most of them outside that fit, it misses the free energy's thermal part by 12% on average (about 13-fold in a rate at 280 °C), and by far more with bulky ligands, so it's shifted to match a like calculated state where there is one. Every site is taken to cover 0.2 nm², to match the calculated one, to ignore its neighbours and to trap each molecule that strikes it while it's empty. Desorption follows from that by detailed balance. “At once” marks a constant over kT/h, about 10¹³ s⁻¹, where this theory fails and no spread is given. A reaction's rate is how fast an unreacted site is converted for good, if that were its only reaction. A product can fall back until its by-product leaves, or until a further step uses it up, which is assumed to take a second. Only the time that a site spends unreacted is counted, so a rate can exceed that step's. The rate includes the wait for a molecule, so it can't exceed the collisions, and methods that all reach that limit may still differ on the barrier. Tunnelling, other conformers and a weakly bound molecule's free gliding are left out, so the spread isn't the whole error. These are single steps on an ideal face, and not rates of growth.", "celsius": [150, 250, 350, 450], "gas_pressure_Pa": 10, "log10_collisions_with_a_site_per_second": [4.2, 4.1, 4.1, 4.1], "the_whole_molecule": {"vibrations": "calculated", "entropy_of_adsorption_J_per_mol_K_at_250_C_and_1_bar": -188, "desorption": {"log10_prefactor_per_second_at_250_C": 17.7, "arrhenius_activation_energy_eV_at_250_C": {"r²SCAN+rVV10": 0.69, "rev-vdW-DF2": 0.58, "optB88-vdW": 0.87, "HSE06-D3(BJ)": 0.72, "ωB97M-V": 0.82}, "log10_rate_constant_per_second": {"r²SCAN+rVV10": [9.5, 11.1, 12.1, 12.9], "rev-vdW-DF2": [10.8, 12.1, 13.0, "at once"], "optB88-vdW": [7.3, 9.3, 10.7, 11.6], "HSE06-D3(BJ)": [9.1, 10.8, 11.9, 12.6], "ωB97M-V": [8.0, 9.9, 11.1, 12.0], "spread": [3.5, 2.8, 2.3, null]}}, "log10_share_of_sites_taken_if_it_did_not_react": {"r²SCAN+rVV10": [-5.3, -7.0, -8.0, -8.8], "rev-vdW-DF2": [-6.6, -8.0, -8.9, -9.6], "optB88-vdW": [-3.1, -5.2, -6.6, -7.5], "HSE06-D3(BJ)": [-4.9, -6.6, -7.8, -8.6], "ωB97M-V": [-3.8, -5.7, -7.0, -7.9], "spread": [3.5, 2.8, 2.3, 2.1]}}, "reactions": [{"equation": "N–H* + Ru(EtCp)(dmpd) → N–Ru(EtCp)* + Hdmpd", "vibrations": "calculated", "over_its_transition_state_from_the_bound_molecule": {"log10_prefactor_per_second_at_250_C": 12.7, "arrhenius_activation_energy_eV_at_250_C": {"r²SCAN+rVV10": 2.74, "rev-vdW-DF2": 2.64, "optB88-vdW": 2.56, "HSE06-D3(BJ)": 2.97}, "log10_rate_constant_per_second": {"r²SCAN+rVV10": [-19.9, -13.7, -9.4, -6.4], "rev-vdW-DF2": [-18.8, -12.7, -8.7, -5.7], "optB88-vdW": [-17.7, -11.9, -8.0, -5.1], "HSE06-D3(BJ)": [-22.7, -15.9, -11.3, -8.0], "spread": [5.0, 4.0, 3.3, 2.9]}}, "log10_reverse_rate_constant_per_second": {"r²SCAN+rVV10": [6.8, 7.7, 8.3, 8.7], "rev-vdW-DF2": [6.1, 7.1, 7.8, 8.3], "optB88-vdW": [6.4, 7.4, 8.1, 8.5], "HSE06-D3(BJ)": [6.6, 7.5, 8.2, 8.6], "spread": [0.7, 0.6, 0.5, 0.4]}, "log10_chance_that_a_colliding_molecule_reacts_before_it_leaves": {"r²SCAN+rVV10": [-29.4, -24.7, -21.6, -19.2], "rev-vdW-DF2": [-29.5, -24.9, -21.7, -19.3], "optB88-vdW": [-25.0, -21.2, -18.6, -16.7], "HSE06-D3(BJ)": [-31.8, -26.7, -23.2, -20.6], "spread": [6.8, 5.5, 4.6, 3.9]}, "log10_rate_per_site_per_second_if_it_were_the_only_reaction": {"r²SCAN+rVV10": [-25.2, -20.6, -17.5, -15.2], "rev-vdW-DF2": [-25.4, -20.7, -17.6, -15.3], "optB88-vdW": [-20.9, -17.1, -14.5, -12.6], "HSE06-D3(BJ)": [-27.6, -22.5, -19.1, -16.6], "spread": [6.7, 5.4, 4.6, 4.0]}}, {"equation": "N–H* + Ru(EtCp)(dmpd) → N–Ru(dmpd)* + EtCpH", "vibrations": "calculated and estimated", "over_its_transition_state_from_the_bound_molecule": {"log10_prefactor_per_second_at_250_C": 12.7, "log10_rate_constant_per_second": {"r²SCAN+rVV10": [-27.4, -19.7, -14.5, -10.7], "rev-vdW-DF2": [-25.5, -18.2, -13.2, -9.6], "optB88-vdW": [-24.6, -17.5, -12.6, -9.1], "HSE06-D3(BJ)": [-31.4, -22.9, -17.2, -13.1], "ωB97M-V": [-30.6, -22.3, -16.7, -12.6], "spread": [6.8, 5.4, 4.6, 4.0]}}, "log10_rate_per_site_per_second_if_it_were_the_only_reaction": {"r²SCAN+rVV10": [-32.7, -26.7, -22.6, -19.6], "rev-vdW-DF2": [-32.1, -26.2, -22.1, -19.2], "optB88-vdW": [-27.7, -22.7, -19.2, -16.7], "HSE06-D3(BJ)": [-36.3, -29.6, -25.0, -21.7], "ωB97M-V": [-34.4, -28.1, -23.7, -20.6], "spread": [8.6, 6.9, 5.8, 5.0]}}]}, "notes_on_the_results": {"doubts": ["The slab is undoped, so the field of the crystal's spontaneous polarisation isn't screened by carriers. Its lowest empty level lies at its back, which narrows its gap and can take an adsorbate's electron.", "The bound molecule comes within 2.6 Å of its periodic image, so its energy includes that contact."]}, "run_times": ["placing of the adsorbate's starts, by geometry alone: 12 s on 4 vCPUs (Intel Xeon).", "relaxations with a learned potential, and not DFT, 2 runs (179 atoms): 2 to 57 s each on one shared H100.", "anneals by molecular dynamics, and relaxations with a learned potential, and not DFT, 3 runs (160 to 179 atoms): 38 to 80 s each on one shared H100.", "search for poses with the learned potential PET-MAD-S 1.6.0 and D3 (179 atoms): 1,866 s on 16 vCPUs (AMD EPYC).", "r²SCAN+rVV10 relaxation, with the learned potential PET-MAD choosing the steps, 15 runs (144 to 179 atoms): 23 to 269 s each on 16 vCPUs (AMD EPYC, Intel Xeon).", "r²SCAN+rVV10 single point, with a search for lower electronic states, 18 runs (144 to 179 atoms): 43 to 519 s each on 16 vCPUs (AMD EPYC, Intel Xeon).", "r²SCAN+rVV10 relaxation of a molecule in the DFT code, with the learned potential PET-MAD choosing the steps (35 atoms): 41 s on 16 vCPUs (AMD EPYC).", "r²SCAN+rVV10 single point of a molecule in the DFT code, with a search for lower electronic states (35 atoms): 61 s on 16 vCPUs (AMD EPYC).", "search for the step's paths with the learned potential PET-MAD and D3(BJ), 2 runs (179 atoms): 5,444 to 7,664 s each on 32 vCPUs (AMD EPYC).", "first guesses at the step's saddles with the learned potential PET-MAD and D3(BJ), 2 runs (179 atoms): 709 to 729 s each on 16 vCPUs (Intel Xeon).", "searches for saddles and their ends with a learned potential, and not DFT, 6 runs (179 atoms): 25 to 656 s each on one shared H100.", "turning groups about their bonds, with no energies, 2 runs: 4 s each on 4 vCPUs (AMD EPYC).", "checks of the proposed structures with the learned potential PET-MAD and D3(BJ), 2 runs (179 atoms): 447 to 711 s each on 8 vCPUs (AMD EPYC, Intel Xeon).", "r²SCAN+rVV10 search for saddles and their ends in the DFT code, with the learned potential PET-MAD choosing the steps, 2 runs (179 atoms): 1,797 to 3,168 s each on 32 vCPUs (Intel Xeon).", "r²SCAN+rVV10 relaxation of a molecule in the DFT code, with the learned potential PET-MAD choosing the steps, 2 runs (17 to 19 atoms): 23 to 38 s each on 8 vCPUs (AMD EPYC, Intel Xeon).", "r²SCAN+rVV10 single point of a molecule in the DFT code, with a search for lower electronic states, 2 runs (17 to 19 atoms): 75 to 165 s each on 8 vCPUs (Intel Xeon).", "rev-vdW-DF2 single point of a molecule in the DFT code, with a search for lower electronic states (35 atoms): 25 s on 16 vCPUs (Intel Xeon).", "optB88-vdW single point of a molecule in the DFT code, with a search for lower electronic states (35 atoms): 23 s on 16 vCPUs (AMD EPYC).", "HSE06-D3(BJ) single point of a molecule in the DFT code, with a search for lower electronic states (35 atoms): 10 s on one H200.", "rev-vdW-DF2 single point of a molecule in the DFT code, with a search for lower electronic states, 2 runs (17 to 19 atoms): 42 to 92 s each on 8 vCPUs (Intel Xeon).", "optB88-vdW single point of a molecule in the DFT code, with a search for lower electronic states, 2 runs (17 to 19 atoms): 43 to 54 s each on 8 vCPUs (Intel Xeon).", "HSE06-D3(BJ) single point of a molecule in the DFT code, with a search for lower electronic states, 2 runs (17 to 19 atoms): 58 to 73 s each on 8 vCPUs (Intel Xeon).", "rev-vdW-DF2 single point, with a search for lower electronic states, 3 runs (144 to 179 atoms): 28 to 174 s each on 16 vCPUs (AMD EPYC, Intel Xeon).", "optB88-vdW single point, with a search for lower electronic states, 3 runs (144 to 179 atoms): 27 to 65 s each on 16 vCPUs (AMD EPYC, Intel Xeon).", "HSE06-D3(BJ) single point, with a search for lower electronic states (144 atoms): 23 s on one H200.", "rev-vdW-DF2 single points on 5 structures in the DFT code, with a search for lower electronic states (179 atoms): 517 s on 16 vCPUs (Intel Xeon).", "optB88-vdW single points on 5 structures in the DFT code, with a search for lower electronic states (179 atoms): 194 s on 16 vCPUs (AMD EPYC).", "HSE06-D3(BJ) single points on 5 structures in the DFT code, with a search for lower electronic states (179 atoms): 603 s on 16 vCPUs (AMD EPYC).", "HSE06-D3(BJ) single point, with a search for lower electronic states, 2 runs (162 to 179 atoms): 289 to 502 s each on 16 vCPUs (Intel Xeon).", "ωB97M-V single point, with a search for lower electronic states, 2 runs (162 to 179 atoms): 371 to 791 s each on 16 vCPUs (AMD EPYC, Intel Xeon).", "ωB97M-V single point of a molecule in the DFT code, with a search for lower electronic states (35 atoms): 17 s on one H200.", "ωB97M-V single point of a molecule in the DFT code, with a search for lower electronic states (17 atoms): 93 s on 8 vCPUs (AMD EPYC).", "ωB97M-V single point, with a search for lower electronic states (144 atoms): 23 s on one H200.", "rev-vdW-DF2 single points on 4 structures in the DFT code, with a search for lower electronic states (179 atoms): 409 s on 16 vCPUs (Intel Xeon).", "optB88-vdW single points on 4 structures in the DFT code, with a search for lower electronic states (179 atoms): 395 s on 16 vCPUs (Intel Xeon).", "HSE06-D3(BJ) single points on 4 structures in the DFT code, with a search for lower electronic states (179 atoms): 1,319 s on 16 vCPUs (Intel Xeon).", "ωB97M-V single points on 4 structures in the DFT code, with a search for lower electronic states (179 atoms): 2,068 s on 16 vCPUs (AMD EPYC).", "r²SCAN+rVV10 force constants by finite differences in the DFT code, 27 runs (35 to 179 atoms): 236 to 3,942 s each on 16 vCPUs (AMD EPYC, Intel Xeon).", "r²SCAN+rVV10 force constants by finite differences in the DFT code (19 atoms): 685 s on 8 vCPUs (AMD EPYC)."]}